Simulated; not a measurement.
{"formula": "Tl2BaThSe4", "space_group": "P2/m", "property": "effective masses", "method": {"name": "r²SCAN+rVV10 without spin–orbit coupling or phonons, as the bare bands' conductivity masses, averaged over each edge's carriers at 300 K", "program": "The DFT code and BoltzTraP2 26.3.1", "known_error": "We have no test on the bands of thorium, whose masses depend strongly on the functional."}, "notes": ["A carrier's mass is the harmonic mean over directions.", "The distance to the next band is the least at one k-point, among the states within 0.1 eV of the edge.", "In reality an actinide's 5f bands are much changed by spin–orbit coupling and by correlation, which are left out, so the figures for any edge that is made of them are only a rough guide.", "Coordinates of k are in the reciprocal axes of the conventional cell.", "The remaining notes are on the crystal's structure and ground state.", "The gap in r²SCAN+rVV10 is typically 20 to 30% too narrow, by our tests.", "With spin–orbit coupling a gap in r²SCAN+rVV10 is usually too narrow, so it needn't be nearer the real one than the gap without."], "caution": "Some of these results are doubtful; see the notes after them.", "structure": {"cell": {"a": 7.858, "b": 4.441, "c": 7.979, "beta": 108.6}, "sites": [["Tl", "1a", 0, 0, 0], ["Tl", "1e", 0.5, 0.5, 0], ["Ba", "1f", 0, 0.5, 0.5], ["Th", "1g", 0.5, 0, 0.5], ["Se", "2m", 0.2731, 0, 0.7202], ["Se", "2n", 0.2857, 0.5, 0.2853]], "relaxed_in": "r²SCAN+rVV10", "starting_structure": "a calculated one from the Alexandria database"}, "values": {"electron_mass_mₑ": 0.96, "electron_masses_by_direction_mₑ": {"along b": 0.64, "at 4° from [101]": 0.72, "at 4° from [10−1]": 6.6}, "electron_density_of_states_mass_mₑ": 3.1, "effective_density_of_conduction_states_at_300_K_per_cm3": 1.4e+20, "conduction_bottom_at": "near k = (0.42, 0.33, −0.42)", "distance_to_the_next_conduction_band_eV": 0.2, "hole_mass_mₑ": 0.41, "hole_masses_by_direction_mₑ": {"at 2° from the normal to the ab plane": 0.28, "along b": 0.43, "at 2° from a": 0.74}, "hole_density_of_states_mass_mₑ": 0.42, "effective_density_of_valence_states_at_300_K_per_cm3": 6.9e+18, "valence_top_at": "zone-boundary point k = (0, 0, 0.5)", "distance_to_the_next_valence_band_eV": 0.85}, "ground_state": {"method": "r²SCAN+rVV10", "program": "dft", "energy_above_hull_meV_per_atom": 53, "magnetic_order": "none"}, "notes_on_the_results": {"notes": ["HSE06 puts the conduction bottom at zone-boundary point k = (0, 0, 0.5), so the electrons' masses may differ from these."]}, "run_times": {"this_property": ["r²SCAN+rVV10 single point with band energies, 5 runs (8 atoms, 36 k-points): from 9 s (bands at 72 k-points) to 26 s (bands at 284 k-points) on 16 vCPUs (Intel Xeon), summing to 90 s.", "r²SCAN+rVV10 single point with band energies, 2 runs (8 atoms, 36 k-points): 10 s (bands at 1 k-point) and 15 s (bands at 40 k-points) on 4 vCPUs (Intel Xeon).", "BoltzTraP2, band interpolation and Boltzmann transport (8 atoms, 3 bands, 604 irreducible k-points): 32 s on 4 vCPUs (AMD EPYC).", "Together these used 28 vCPU-minutes."]}}